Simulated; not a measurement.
{"formula": "BaCaCr2O8", "space_group": "P-3m1", "property": "phonon spectrum", "method": {"name": "harmonic phonons by finite displacements in r²SCAN", "program": "Our DFT code for the forces and phonopy 4.13 for the interpolation, with our own scripts for the force constants and sums", "known_error": "In our tests of r²SCAN, 11 of 136 crystals with a measured structure had an imaginary mode, and in 7 crystals whose lowest mode was at 20i to 73i cm⁻¹, VASP's lay within 9 cm⁻¹ of it."}, "notes": ["The force constants are from frozen waves at 4 distinct wavevectors, on a superlattice that is at least 11 Å across.", "The LO–TO splitting is from Born charges and ε∞ found by perturbation theory in our DFT code with r²SCAN.", "The optical frequencies at Γ are without the shift of the longitudinal modes.", "The zone's boundary is listed only where a wave doubles the cell.", "The dispersion's lines are in the reciprocal axes of the conventional cell, and run from Γ up to the wave that doubles the primitive cell. A point with * is interpolated, which is least sure for the lowest branches, and can make a real mode imaginary. At ζ = 0 the longitudinal modes have their shift for that direction.", "A negative frequency is an imaginary one.", "The remaining notes are on the crystal's structure and ground state.", "In a chromate or an alkali metal's vanadate, the gap in r²SCAN can be too wide, as four were by 15 to 23% in our tests."], "caution": "Some of these results are doubtful; see the notes after them.", "structure": {"cell": {"a": 5.599, "c": 7.658}, "sites": [["Ba", "1a", 0, 0, 0], ["Ca", "1b", 0, 0, 0.5], ["Cr", "2d", "1/3", "2/3", 0.2224], ["O", "2d", "1/3", "2/3", 0.0106], ["O", "6i", 0.1728, 0.8272, 0.291]], "relaxed_in": "r²SCAN", "starting_structure": "a calculated one from the Alexandria database"}, "values": {"has_imaginary_modes": true, "most_imaginary_frequency_cm-1": -33, "most_imaginary_at": "L", "highest_frequency_cm-1": 1018, "optical_frequencies_at_gamma_cm-1": [-20, -20, 43, 56, 104, 104, 126, 126, 145, 146, 146, 165, 205, 205, 297, 354, 354, 360, 360, 410, 412, 412, 419, 421, 421, 907, 907, 909, 909, 936, 943, 956, 986], "highest_longitudinal_frequency_at_gamma_cm-1": 1006, "frequencies_at_zone_boundary_cm-1": {"L": [-33, 31, 66, 88, 95, 98, 100, 104, 134, 142, 143, 147, 152, 165, 166, 207, 236, 270, 336, 342, 353, 366, 399, 406, 407, 419, 426, 427, 907, 912, 933, 936, 951, 951, 965, 1005], "A": [-28, -28, 45, 54, 66, 66, 97, 97, 100, 101, 118, 118, 130, 130, 182, 215, 215, 329, 355, 355, 359, 359, 410, 410, 416, 423, 423, 437, 906, 906, 910, 910, 942, 945, 986, 1000], "M": [-24, 22, 46, 63, 86, 106, 107, 126, 127, 134, 142, 148, 156, 158, 174, 214, 233, 276, 338, 340, 358, 360, 401, 405, 408, 420, 421, 431, 909, 910, 933, 934, 942, 953, 964, 1018]}, "dispersion_cm-1": {"(ζ, 0, 0)": {"ζ = 0": [-20, 0, 0, 0, 15, 43, 56, 104, 104, 126, 141, 145, 146, 146, 165, 205, 262, 297, 354, 354, 360, 360, 410, 412, 412, 419, 421, 421, 907, 909, 909, 936, 943, 956, 986, 1006], "ζ = 1/4*": [-16, 31, 41, 42, 76, 84, 95, 117, 119, 130, 131, 140, 144, 152, 158, 210, 254, 286, 347, 351, 357, 359, 405, 408, 411, 417, 421, 427, 908, 909, 919, 939, 940, 956, 971, 1013], "ζ = 1/2": [-24, 22, 46, 63, 86, 106, 107, 126, 127, 134, 142, 148, 156, 158, 174, 214, 233, 276, 338, 340, 358, 360, 401, 405, 408, 420, 421, 431, 909, 910, 933, 934, 942, 953, 964, 1018]}, "(ζ, ζ, 0)": {"ζ = 0": [-20, 0, 0, 0, 15, 43, 56, 104, 104, 126, 141, 145, 146, 146, 165, 205, 262, 297, 354, 354, 360, 360, 410, 412, 412, 419, 421, 421, 907, 909, 909, 936, 943, 956, 986, 1006], "ζ = 1/3*": [16, 16, 20, 91, 104, 104, 130, 130, 136, 136, 144, 148, 153, 153, 162, 222, 222, 268, 343, 349, 349, 356, 401, 401, 410, 418, 418, 435, 913, 913, 936, 936, 941, 955, 955, 1015], "ζ = 1/2": [-24, 22, 46, 63, 86, 106, 107, 126, 127, 134, 142, 148, 156, 158, 174, 214, 233, 276, 338, 340, 358, 360, 401, 405, 408, 420, 421, 431, 909, 910, 933, 934, 942, 953, 964, 1018]}, "(0, 0, ζ)": {"ζ = 0": [-20, -20, 0, 0, 0, 43, 56, 104, 104, 126, 126, 146, 146, 162, 165, 205, 205, 331, 354, 354, 360, 360, 412, 412, 419, 421, 421, 433, 907, 907, 909, 909, 943, 944, 986, 1000], "ζ = 1/4*": [-23, -23, 39, 39, 44, 53, 55, 105, 105, 123, 123, 137, 137, 138, 178, 210, 210, 330, 354, 354, 359, 359, 411, 411, 418, 422, 422, 435, 906, 906, 909, 909, 942, 944, 986, 1000], "ζ = 1/2": [-28, -28, 45, 54, 66, 66, 97, 97, 100, 101, 118, 118, 130, 130, 182, 215, 215, 329, 355, 355, 359, 359, 410, 410, 416, 423, 423, 437, 906, 906, 910, 910, 942, 945, 986, 1000]}}, "density_of_states": {"bin_width_cm-1": 100, "percent_of_modes": [14, 25, 8, 12, 16, 0, 0, 0, 0, 20, 3], "percent_imaginary": 1.9}, "mean_frequency_cm-1": null, "zero_point_energy_meV_per_atom": null, "vibrational_entropy_J_per_K_mol_atoms": null, "isochoric_heat_capacity_J_per_K_mol_atoms": null}, "ground_state": {"method": "r²SCAN", "program": "our DFT code", "energy_above_hull_meV_per_atom": 41, "magnetic_order": "none"}, "notes_on_the_results": {"notes": ["There are imaginary modes at 4 of the 4 wavevectors that were calculated. The lowest calculated mode is 33i cm⁻¹ at L. It has 67% of its kinetic energy on Ba and 29% on O, and moves the atoms mostly perpendicular to c. So the crystal would distort at 0 K, unless zero-point motion prevents it. Heat can make such a structure stable, which harmonic phonons can't show.", "The sums over the modes don't count as values, since they need every mode to be real. With every imaginary mode, which is 1.9% of all, taken as a real one of the same size, the sums over the zone give a mean frequency of 382 cm⁻¹, a zero-point energy of 71.0 meV per atom, and at 298 K an entropy of 25.1 and a heat capacity of 18.4 J/(K·mol of atoms). The lowest gap in the spectrum runs from 182 to 205 cm⁻¹."]}, "run_times": {"this_property": ["Our DFT code, r²SCAN single point (12 atoms, 144 k-points): 14 s on 4 vCPUs (AMD EPYC).", "Our DFT code, r²SCAN single point, 41 runs: from 6 s (12 atoms, 144 k-points) to 24 s (24 atoms, 72 k-points) on 16 vCPUs (AMD EPYC), summing to 11 min.", "Our DFT code, r²SCAN DFPT permittivity and Born charges with their ground state (12 atoms, 48 k-points, further k-points of its own for the field's response): 9 s on 16 vCPUs (AMD EPYC).", "phonopy, phonon spectrum and thermal properties from given force constants (12 atoms): 8 s on 4 vCPUs (Intel Xeon).", "phonopy, phonon density of states from given force constants (12 atoms): 3 s on 4 vCPUs (Intel Xeon).", "phonopy, phonon dispersion from given force constants (12 atoms): 2 s on 4 vCPUs (AMD EPYC).", "Together these used 3.0 vCPU-hours."]}}